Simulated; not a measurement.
{"material": "amorphous SiO₂/largely crystalline HfO₂ with an oxide layer of 50% Nb and 50% Zr", "family": "dipole layers between amorphous silica and largely crystalline hafnia", "design": {"dopant": "Nb", "codopant": "Zr", "share": 50}, "added_cations_1e14_per_cm2": {"Nb": 3.63, "Zr": 3.63}, "method": "Learned potentials made this structure. NEP89 quenched the two films, and PET-MAD relaxed them, and then, with every mass set to 25 u, melted the middle of the stack at 5000 K, held it at 3200 K for 4.5 ps, cooled it to 1400 K in 9 ps and then to 100 K, and relaxed it. r²SCAN at 500 eV (PAW, Γ point, dipole correction) then relaxed it for up to 12 steps, towards 0.12 eV/Å. Atoms tagged 0 stayed where the potentials put them, and those tagged 2 moved as one body. The undoped stacks' and crystalline oxides' values were calculated beforehand in the DFT code, with the same PAW files. A threshold shift is the vacuum step of a blank, which is the same stack with a layer of HfO₂, less this stack's.", "check_against_measurements": "This method missed its check: for six elements, differences between mean shifts were 0.32 V off, where 0.25 was allowed and predicting no change gives 0.44. That supports a large change's direction, and not its size. The other quantities are unchecked. No measured shift was compared for Nb. No measured shift was compared for Zr.", "limits": "There is no silicon channel, gate metal or fixed charge, and the layer was put at the interface by hand. The potentials have no explicit long-range electrostatics. PET-MAD's energies favour large dipoles more than r²SCAN's do, so it probably exaggerates differences between layers. The slab's free faces can set its gap. The melt's height is fixed by an assumed volume for each oxide, which the added thickness mostly repeats.", "note": "This is one small glass. Its step scatters from glass to glass by 0.6 to 1.2 V, depending on the layer, so only the mean of many is a prediction. A state's shares are as the DFT code divides it among the atoms, and another division would give other shares.", "zero_of_the_shifts": "The blank only adds HfO₂ to HfO₂, which should shift nothing, yet its vacuum step lies 0.26 ± 0.05 V from that of the stack with no layer, for an unknown cause. So the zero of these shifts is unsure by about that much, and those from the blank were mostly more negative than the measured ones. This layer's mean shift is negative from the blank and positive from the stack with no layer, so the calculation doesn't show which way it moves a threshold.", "threshold_shift_of_all_cells_V": {"mean": -0.132, "standard_error": 0.067, "cells": 126, "mean_from_the_stack_with_no_layer": 0.133}, "r2SCAN": {"vacuum_step_hafnia_less_silica_eV": -1.309, "slab_gap_eV": 3.554, "highest_filled_state_shares": {"O": 0.95, "Si": 0.0, "Hf": 0.05, "Zr": 0.0, "Nb": 0.0}, "lowest_empty_state_shares": {"O": 0.31, "Si": 0.0, "Hf": 0.04, "Zr": 0.1, "Nb": 0.54}, "threshold_shift_V": -1.077, "largest_force_left_eV_per_angstrom": 0.111, "dopants": {"Nb": {"effective_coordination_number": 4.37, "oxygen_bond_angstrom": 1.905, "share_of_its_oxygens_on_Si": 0.35, "share_of_its_oxygens_on_Hf": 0.35}, "Zr": {"effective_coordination_number": 5.33, "oxygen_bond_angstrom": 2.089, "share_of_its_oxygens_on_Si": 0.31, "share_of_its_oxygens_on_Hf": 0.38}}, "Si_O_Si_bridges": 42, "oxygens_on_one_Si": 12, "O_O_bonds": 0}, "structure_from_the_learned_potentials": {"cell_angstrom": [10.5, 10.5, 30.0], "elements": "O Si Si Si O O O Si O O O Si Si O Si O Si Si Si O Si O O Si O O O Si Si O O O O O Si O O Si O O Si O O O O Si O O Si O O O O Si O Si O O O Si Si O O Si O O O O O O O O Hf O O Hf O O O O Hf O O Hf Hf O Hf O O O Hf O Hf O O O O O Hf O Hf O O O Hf O O Hf O O Hf Hf O O Hf O O O O Hf Hf O O O O Hf O Hf O O Hf O O O Hf O O O Hf O Hf O O Hf Zr Nb O O O O Nb Nb O O Zr Zr Nb O O O O O O O O O O O Zr O", "tags": "11100011111001000110111001011001110001011000001100101011000001110010000121212211121221122211111221212111221211112122221122111122221211222222112111111111111111111111111111", "positions_angstrom": [[3.41, 2.951, 12.403], [4.0, 4.263, 11.634], [6.371, 7.404, 9.408], [1.159, 3.825, 6.187], [6.919, 7.622, 6.202], [6.469, 1.469, 6.424], [10.16, 3.973, 10.073], [9.369, 2.641, 10.592], [9.42, 0.418, 13.71], [7.819, 0.343, 11.411], [3.177, 5.646, 12.009], [8.874, 3.632, 6.512], [10.361, 4.846, 8.687], [4.256, 1.538, 14.494], [3.841, 4.795, 5.991], [1.033, 4.197, 7.773], [7.846, 0.888, 7.101], [7.18, 1.115, 10.113], [4.683, 9.948, 10.106], [4.77, 3.497, 5.592], [6.665, 5.659, 12.087], [9.997, 1.234, 10.07], [2.24, 8.184, 12.631], [8.081, 8.376, 7.086], [1.217, 0.791, 8.423], [8.237, 5.177, 12.331], [1.856, 8.238, 7.604], [5.932, 8.774, 15.955], [0.465, 0.013, 9.614], [8.982, 2.022, 6.806], [10.392, 9.069, 9.056], [5.58, 4.451, 11.912], [5.511, 8.58, 10.088], [10.498, 5.344, 16.856], [2.26, 1.358, 7.321], [3.602, 4.779, 7.59], [3.718, 9.927, 8.814], [8.382, 1.142, 12.726], [2.317, 4.683, 5.398], [7.767, 2.649, 10.217], [2.98, 1.908, 13.587], [7.567, 8.204, 8.646], [1.594, 2.268, 6.172], [10.159, 4.002, 5.561], [4.715, 6.122, 5.669], [6.066, 3.047, 6.475], [0.408, 2.845, 16.67], [5.591, 0.805, 10.102], [0.318, 7.854, 8.08], [0.245, 6.421, 8.853], [1.315, 10.046, 10.909], [8.157, 9.908, 6.545], [2.251, 0.495, 13.14], [4.162, 3.597, 8.532], [9.344, 2.445, 12.218], [1.978, 6.554, 12.657], [7.372, 3.883, 5.95], [3.384, 2.216, 8.133], [7.768, 0.681, 8.687], [3.17, 9.232, 7.438], [5.41, 7.195, 6.679], [3.878, 3.98, 10.051], [6.753, 6.434, 10.641], [2.379, 9.742, 12.079], [5.585, 6.609, 8.194], [2.811, 0.039, 6.544], [3.862, 9.928, 11.481], [9.612, 7.793, 6.959], [8.996, 4.578, 7.835], [4.389, 8.449, 6.747], [5.712, 3.369, 8.047], [1.594, 5.878, 14.107], [4.238, 0.093, 24.173], [1.999, 0.327, 18.757], [5.711, 0.094, 22.788], [3.011, 10.428, 20.495], [2.946, 8.851, 24.545], [8.231, 7.092, 22.594], [9.235, 6.557, 18.561], [7.11, 8.92, 21.003], [0.667, 1.954, 19.205], [8.234, 3.593, 22.595], [4.777, 7.593, 15.477], [4.239, 3.594, 24.176], [6.823, 5.346, 23.08], [7.227, 0.018, 18.983], [0.454, 5.44, 19.146], [5.706, 7.095, 22.786], [0.14, 1.843, 24.596], [0.139, 8.845, 24.599], [6.082, 1.822, 18.979], [9.753, 1.772, 20.648], [8.453, 3.613, 20.5], [7.111, 1.976, 20.84], [1.769, 5.376, 20.949], [2.985, 0.095, 22.587], [5.386, 8.842, 24.601], [4.282, 8.796, 20.718], [9.49, 3.593, 24.176], [5.321, 5.614, 17.23], [1.572, 5.348, 23.074], [2.077, 1.873, 20.856], [1.815, 3.739, 18.962], [0.903, 0.337, 15.842], [1.576, 1.846, 23.073], [0.455, 7.097, 22.783], [6.789, 7.163, 19.203], [6.826, 1.844, 23.081], [4.723, 0.482, 19.592], [10.044, 0.415, 18.408], [5.782, 8.987, 19.387], [8.428, 7.124, 20.428], [5.71, 3.595, 22.789], [7.062, 5.189, 20.879], [1.575, 8.846, 23.072], [0.46, 0.095, 22.782], [0.137, 5.345, 24.599], [5.384, 5.345, 24.602], [4.763, 3.349, 19.4], [3.126, 3.796, 20.489], [9.488, 7.094, 24.176], [8.237, 0.088, 22.595], [4.278, 5.492, 20.613], [10.146, 8.562, 16.856], [2.806, 5.661, 16.52], [8.637, 10.472, 20.415], [2.983, 3.596, 22.592], [9.493, 0.092, 24.175], [8.197, 5.346, 24.549], [8.2, 1.846, 24.551], [9.024, 6.975, 16.58], [2.943, 5.35, 24.545], [1.756, 6.894, 18.845], [5.998, 1.75, 16.989], [6.824, 8.844, 23.079], [2.979, 7.104, 22.59], [0.458, 3.596, 22.783], [2.947, 1.847, 24.544], [4.236, 7.096, 24.174], [5.387, 1.844, 24.602], [2.95, 7.163, 20.462], [9.554, 8.759, 20.31], [8.197, 8.844, 24.552], [5.744, 5.352, 19.205], [10.356, 1.784, 14.875], [6.034, 1.72, 15.118], [9.811, 3.563, 18.897], [6.265, 6.373, 13.466], [8.552, 2.149, 15.802], [7.32, 3.67, 18.668], [3.627, 7.248, 17.076], [9.828, 5.545, 13.282], [10.146, 4.04, 14.396], [1.858, 2.701, 14.475], [8.929, 3.654, 17.012], [1.414, 4.493, 15.663], [0.853, 9.852, 17.348], [7.085, 1.686, 13.508], [7.228, 7.766, 16.066], [1.799, 8.855, 20.955], [0.522, 6.249, 11.938], [6.15, 10.144, 15.172], [7.944, 5.195, 16.145], [5.272, 9.023, 17.414], [9.455, 6.813, 14.485], [9.63, 5.386, 20.72], [4.297, 7.205, 18.855], [2.453, 8.686, 16.967], [6.116, 5.604, 15.383], [5.874, 3.668, 15.021]]}, "structure_after_r2SCAN": {"cell_angstrom": [10.5, 10.5, 30.0], "elements": "O Si Si Si O O O Si O O O Si Si O Si O Si Si Si O Si O O Si O O O Si Si O O O O O Si O O Si O O Si O O O O Si O O Si O O O O Si O Si O O O Si Si O O Si O O O O O O O O Hf O O Hf O O O O Hf O O Hf Hf O Hf O O O Hf O Hf O O O O O Hf O Hf O O O Hf O O Hf O O Hf Hf O O Hf O O O O Hf Hf O O O O Hf O Hf O O Hf O O O Hf O O O Hf O Hf O O Hf Zr Nb O O O O Nb Nb O O Zr Zr Nb O O O O O O O O O O O Zr O", "tags": "11100011111001000110111001011001110001011000001100101011000001110010000121212211121221122211111221212111221211112122221122111122221211222222112111111111111111111111111111", "positions_angstrom": [[3.329, 3.124, 12.35], [3.988, 4.399, 11.597], [6.359, 7.43, 9.388], [1.159, 3.825, 6.187], [6.919, 7.622, 6.202], [6.469, 1.469, 6.424], [10.187, 3.989, 10.083], [9.398, 2.659, 10.607], [9.218, 0.592, 13.852], [7.801, 0.404, 11.439], [3.181, 5.808, 11.904], [8.874, 3.632, 6.512], [10.361, 4.846, 8.687], [4.179, 1.867, 14.492], [3.841, 4.795, 5.991], [1.033, 4.197, 7.773], [7.846, 0.888, 7.101], [7.192, 1.148, 10.107], [4.695, 9.983, 10.095], [4.77, 3.497, 5.592], [6.673, 5.755, 12.035], [10.004, 1.246, 10.087], [2.268, 8.328, 12.645], [8.081, 8.376, 7.086], [1.217, 0.791, 8.423], [8.234, 5.276, 12.324], [1.856, 8.238, 7.604], [5.91, 9.161, 15.756], [0.462, 0.02, 9.613], [8.982, 2.022, 6.806], [10.392, 9.069, 9.056], [5.561, 4.569, 11.917], [5.508, 8.601, 10.087], [10.45, 5.703, 16.693], [2.26, 1.358, 7.321], [3.602, 4.779, 7.59], [3.718, 9.927, 8.814], [8.282, 1.264, 12.742], [2.317, 4.683, 5.398], [7.8, 2.674, 10.222], [2.895, 2.12, 13.561], [7.567, 8.204, 8.646], [1.594, 2.268, 6.172], [10.159, 4.002, 5.561], [4.715, 6.122, 5.669], [6.066, 3.047, 6.475], [0.293, 3.12, 16.634], [5.606, 0.836, 10.063], [0.318, 7.854, 8.08], [0.245, 6.421, 8.853], [1.331, 10.09, 10.9], [8.157, 9.908, 6.545], [2.263, 0.671, 13.087], [4.162, 3.597, 8.532], [9.386, 2.486, 12.244], [1.98, 6.709, 12.558], [7.372, 3.883, 5.95], [3.384, 2.216, 8.133], [7.768, 0.681, 8.687], [3.17, 9.232, 7.438], [5.41, 7.195, 6.679], [3.895, 4.04, 10.031], [6.793, 6.444, 10.568], [2.407, 9.878, 12.078], [5.585, 6.609, 8.194], [2.811, 0.039, 6.544], [3.885, 10.03, 11.472], [9.612, 7.793, 6.959], [8.996, 4.578, 7.835], [4.389, 8.449, 6.747], [5.712, 3.369, 8.047], [1.553, 5.994, 13.971], [4.196, 0.586, 23.975], [1.971, 0.799, 18.54], [5.668, 0.588, 22.59], [2.951, 10.918, 20.296], [2.903, 9.344, 24.347], [8.188, 7.586, 22.395], [9.176, 6.996, 18.366], [7.065, 9.401, 20.803], [0.604, 2.417, 18.916], [8.192, 4.087, 22.396], [4.759, 7.979, 15.278], [4.196, 4.087, 23.977], [6.78, 5.84, 22.881], [7.186, 0.5, 18.8], [0.398, 5.908, 18.965], [5.663, 7.588, 22.587], [0.097, 2.336, 24.398], [0.096, 9.338, 24.4], [6.027, 2.291, 18.833], [9.704, 2.239, 20.406], [8.415, 4.091, 20.322], [7.062, 2.456, 20.671], [1.701, 5.846, 20.74], [2.943, 0.588, 22.389], [5.344, 9.336, 24.403], [4.218, 9.27, 20.496], [9.448, 4.087, 23.978], [5.255, 6.034, 17.075], [1.53, 5.841, 22.876], [2.014, 2.369, 20.629], [1.784, 4.228, 18.696], [0.854, 0.707, 15.685], [1.533, 2.339, 22.874], [0.412, 7.59, 22.585], [6.734, 7.634, 19.015], [6.783, 2.337, 22.883], [4.675, 0.948, 19.406], [10.004, 0.803, 18.228], [5.739, 9.47, 19.197], [8.376, 7.595, 20.231], [5.668, 4.088, 22.59], [7.008, 5.667, 20.684], [1.532, 9.34, 22.873], [0.417, 0.589, 22.584], [0.095, 5.838, 24.4], [5.341, 5.838, 24.403], [4.711, 3.823, 19.245], [3.047, 4.265, 20.277], [9.446, 7.588, 23.977], [8.194, 0.581, 22.397], [4.203, 5.965, 20.444], [10.138, 8.937, 16.678], [2.751, 6.076, 16.329], [8.605, 10.94, 20.216], [2.941, 4.09, 22.393], [9.451, 0.585, 23.976], [8.154, 5.84, 24.351], [8.157, 2.34, 24.352], [8.999, 7.378, 16.381], [2.901, 5.843, 24.346], [1.7, 7.366, 18.636], [5.939, 2.141, 16.856], [6.782, 9.338, 22.88], [2.936, 7.597, 22.391], [0.416, 4.09, 22.585], [2.904, 2.34, 24.346], [4.193, 7.589, 23.976], [5.345, 2.337, 24.403], [2.885, 7.646, 20.258], [9.51, 9.218, 20.121], [8.154, 9.337, 24.353], [5.667, 5.839, 19.055], [10.201, 2.116, 14.762], [5.988, 2.119, 15.0], [9.765, 4.062, 18.742], [6.261, 6.641, 13.301], [8.4, 2.563, 15.672], [7.28, 4.111, 18.483], [3.596, 7.662, 16.892], [9.84, 5.782, 13.188], [10.092, 4.322, 14.384], [1.749, 2.931, 14.394], [8.821, 4.07, 16.878], [1.396, 4.749, 15.641], [0.829, 10.24, 17.187], [6.998, 2.008, 13.347], [7.216, 8.167, 15.874], [1.747, 9.346, 20.751], [0.528, 6.461, 11.816], [6.133, 10.533, 14.987], [7.887, 5.603, 15.984], [5.251, 9.404, 17.217], [9.472, 7.122, 14.306], [9.575, 5.871, 20.554], [4.242, 7.638, 18.676], [2.451, 9.111, 16.781], [6.062, 6.0, 15.233], [5.796, 4.056, 14.875]]}, "run_times": ["melt and quench of 2 cells with the learned potential PET-MAD, 64 runs (170 atoms): 2,002 to 7,638 s each on 4 vCPUs (AMD EPYC, Intel Xeon).", "r²SCAN relaxation, 128 runs (170 atoms): 120 to 1,322 s each on 16 vCPUs (AMD EPYC, Intel Xeon).", "HSE06 single point, 4 runs (170 atoms): 693 to 792 s each on 16 vCPUs (AMD EPYC)."]}